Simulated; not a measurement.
{"series": "Ions by the loss of F from SbOFₙ, in the gas", "what_changes": "the number of F ligands, n", "about": "These values are gathered from the members' own records, and the series may have further members that aren't given here. A pair of members is compared in the methods that have both. The methods disagree on it if two put it in opposite orders, each by more than any stated margin, and it's otherwise too close to tell if one is within that margin. Signs are counted likewise. A percentage is null where the mean size is within the margin. Agreement between methods doesn't show that they're right.", "quantities": [{"quantity": "the threshold at 0 K of dissociative attachment, with the electron on what is lost, in eV", "methods_and_checks": ["A threshold is the least energy that an electron has to bring for the parts at rest, with no barrier or resonance calculated, and a negative one means that the step gives out energy. Single points in PySCF, in a triple-zeta basis with diffuse functions (quadruple zeta for CCSD(T)), on ωB97X-D3(BJ) structures, with a shared spin–orbit shift and, unless the value is vertical, zero-point energy. A member may never have been made. Each ion has the lowest form that any start reached. Other isomers weren't searched for, and may lie lower. Thresholds of attachment aren't checked against measurements."], "members": [{"member": "e⁻ + SbOF → SbO + F⁻", "ωB97M-V": 1.32, "PBE0-D3(BJ)": 1.34, "r²SCAN-D4": 1.41, "B2GP-PLYP-D3(BJ)": 1.26, "CCSD(T)": 1.36}, {"member": "e⁻ + SbOF2 → SbOF + F⁻", "ωB97M-V": -0.26, "PBE0-D3(BJ)": -0.17, "r²SCAN-D4": -0.15, "B2GP-PLYP-D3(BJ)": -0.55, "CCSD(T)": -0.44}, {"member": "e⁻ + SbOF3 → SbOF2 + F⁻", "note": "ωB97M-V is 0.45 eV from CCSD(T) for this value, so the main value is unsure.", "ωB97M-V": 0.2, "PBE0-D3(BJ)": 0.24, "r²SCAN-D4": 0.36, "B2GP-PLYP-D3(BJ)": 0.39, "CCSD(T)": 0.66}], "agreement": {"margin": 0.05, "all methods": {"on_each_member's_sign": {"agree": 3, "disagree": 0}, "on_each_pair's_order": {"agree": 3, "disagree": 0}}, "PBE0-D3(BJ) against ωB97M-V": {"on_each_member's_sign": {"agree": 3, "disagree": 0}, "on_each_pair's_order": {"agree": 3, "disagree": 0}, "mean_difference": 0.05, "mean_absolute_difference_as_percent_of_the_mean_size": 8.4, "mean_absolute_difference_in_changes_between_members_as_percent_of_their_mean_size": 4.4}, "r²SCAN-D4 against ωB97M-V": {"on_each_member's_sign": {"agree": 3, "disagree": 0}, "on_each_pair's_order": {"agree": 3, "disagree": 0}, "mean_difference": 0.12, "mean_absolute_difference_as_percent_of_the_mean_size": 20.2, "mean_absolute_difference_in_changes_between_members_as_percent_of_their_mean_size": 4.4}, "B2GP-PLYP-D3(BJ) against ωB97M-V": {"on_each_member's_sign": {"agree": 3, "disagree": 0}, "on_each_pair's_order": {"agree": 3, "disagree": 0}, "mean_difference": -0.0533, "mean_absolute_difference_as_percent_of_the_mean_size": 30.3, "mean_absolute_difference_in_changes_between_members_as_percent_of_their_mean_size": 30.4}, "CCSD(T) against ωB97M-V": {"on_each_member's_sign": {"agree": 3, "disagree": 0}, "on_each_pair's_order": {"agree": 3, "disagree": 0}, "mean_difference": 0.107, "mean_absolute_difference_as_percent_of_the_mean_size": 38.2, "mean_absolute_difference_in_changes_between_members_as_percent_of_their_mean_size": 40.5}}}, {"quantity": "the threshold at 0 K of dissociative ionisation, in eV", "methods_and_checks": ["A threshold is the least energy that an electron has to bring for the parts at rest, with no barrier or resonance calculated, and a negative one means that the step gives out energy. Single points in PySCF, in a triple-zeta basis with diffuse functions (quadruple zeta for CCSD(T)), on ωB97X-D3(BJ) structures, with a shared spin–orbit shift and, unless the value is vertical, zero-point energy. A member may never have been made. Each ion has the lowest form that any start reached. Other isomers weren't searched for, and may lie lower. The check that follows covers only the members that are marked as within it. On 16 measured thresholds of dissociative ionisation (of halomethanes, three hydrides and three carbonyls), ωB97M-V is off by a mean of 0.25 eV (2.1%), which passes the limit of 3% that was set beforehand, as do its trends."], "members": [{"member": "e⁻ + SbOF → SbO⁺ + F + 2 e⁻", "ωB97M-V": 12.79, "PBE0-D3(BJ)": 12.75, "r²SCAN-D4": 12.91, "B2GP-PLYP-D3(BJ)": 12.58, "CCSD(T)": 12.69}, {"member": "e⁻ + SbOF2 → SbOF⁺ + F + 2 e⁻", "ωB97M-V": 13.34, "PBE0-D3(BJ)": 13.27, "r²SCAN-D4": 13.41, "B2GP-PLYP-D3(BJ)": 13.29, "CCSD(T)": 13.39}, {"member": "e⁻ + SbOF3 → SbOF2⁺ + F + 2 e⁻", "note": "The methods disagree on the spin of SbOF2⁺: the singlet is lower in r²SCAN-D4 and B2GP-PLYP-D3(BJ), by up to 0.13 eV. The relaxed SbOF2⁺ is taken as the triplet in every method. ωB97M-V is 0.47 eV from CCSD(T) for this value, so the main value is unsure.", "ωB97M-V": 14.67, "PBE0-D3(BJ)": 14.58, "r²SCAN-D4": 14.86, "B2GP-PLYP-D3(BJ)": 14.82, "CCSD(T)": 15.14}], "agreement": {"margin": 0.05, "all methods": {"on_each_member's_sign": {"agree": 3, "disagree": 0}, "on_each_pair's_order": {"agree": 3, "disagree": 0}}, "PBE0-D3(BJ) against ωB97M-V": {"on_each_member's_sign": {"agree": 3, "disagree": 0}, "on_each_pair's_order": {"agree": 3, "disagree": 0}, "mean_difference": -0.0667, "mean_absolute_difference_as_percent_of_the_mean_size": 0.5, "mean_absolute_difference_in_changes_between_members_as_percent_of_their_mean_size": 2.7}, "r²SCAN-D4 against ωB97M-V": {"on_each_member's_sign": {"agree": 3, "disagree": 0}, "on_each_pair's_order": {"agree": 3, "disagree": 0}, "mean_difference": 0.127, "mean_absolute_difference_as_percent_of_the_mean_size": 0.9, "mean_absolute_difference_in_changes_between_members_as_percent_of_their_mean_size": 6.4}, "B2GP-PLYP-D3(BJ) against ωB97M-V": {"on_each_member's_sign": {"agree": 3, "disagree": 0}, "on_each_pair's_order": {"agree": 3, "disagree": 0}, "mean_difference": -0.0367, "mean_absolute_difference_as_percent_of_the_mean_size": 1.0, "mean_absolute_difference_in_changes_between_members_as_percent_of_their_mean_size": 19.1}, "CCSD(T) against ωB97M-V": {"on_each_member's_sign": {"agree": 3, "disagree": 0}, "on_each_pair's_order": {"agree": 3, "disagree": 0}, "mean_difference": 0.14, "mean_absolute_difference_as_percent_of_the_mean_size": 1.5, "mean_absolute_difference_in_changes_between_members_as_percent_of_their_mean_size": 30.3}}}, {"quantity": "the threshold at 0 K of dissociative attachment, with the electron on what remains, in eV", "methods_and_checks": ["A threshold is the least energy that an electron has to bring for the parts at rest, with no barrier or resonance calculated, and a negative one means that the step gives out energy. Single points in PySCF, in a triple-zeta basis with diffuse functions (quadruple zeta for CCSD(T)), on ωB97X-D3(BJ) structures, with a shared spin–orbit shift and, unless the value is vertical, zero-point energy. A member may never have been made. Each ion has the lowest form that any start reached. Other isomers weren't searched for, and may lie lower. Thresholds of attachment aren't checked against measurements."], "members": [{"member": "e⁻ + SbOF → SbO⁻ + F", "ωB97M-V": 3.14, "PBE0-D3(BJ)": 2.95, "r²SCAN-D4": 3.05, "B2GP-PLYP-D3(BJ)": 3.2, "CCSD(T)": 3.24}, {"member": "e⁻ + SbOF2 → SbOF⁻ + F", "ωB97M-V": 1.4, "PBE0-D3(BJ)": 1.33, "r²SCAN-D4": 1.42, "B2GP-PLYP-D3(BJ)": 1.23, "CCSD(T)": 1.33}, {"member": "e⁻ + SbOF3 → SbOF2⁻ + F", "ωB97M-V": -0.27, "PBE0-D3(BJ)": -0.26, "r²SCAN-D4": -0.1, "B2GP-PLYP-D3(BJ)": -0.21, "CCSD(T)": 0.04}], "agreement": {"margin": 0.05, "all methods": {"on_each_member's_sign": {"agree": 2, "disagree": 0, "too_close_to_tell": 1}, "on_each_pair's_order": {"agree": 3, "disagree": 0}}, "PBE0-D3(BJ) against ωB97M-V": {"on_each_member's_sign": {"agree": 3, "disagree": 0}, "on_each_pair's_order": {"agree": 3, "disagree": 0}, "mean_difference": -0.0833, "mean_absolute_difference_as_percent_of_the_mean_size": 5.6, "mean_absolute_difference_in_changes_between_members_as_percent_of_their_mean_size": 5.9}, "r²SCAN-D4 against ωB97M-V": {"on_each_member's_sign": {"agree": 3, "disagree": 0}, "on_each_pair's_order": {"agree": 3, "disagree": 0}, "mean_difference": 0.0333, "mean_absolute_difference_as_percent_of_the_mean_size": 5.8, "mean_absolute_difference_in_changes_between_members_as_percent_of_their_mean_size": 7.6}, "B2GP-PLYP-D3(BJ) against ωB97M-V": {"on_each_member's_sign": {"agree": 3, "disagree": 0}, "on_each_pair's_order": {"agree": 3, "disagree": 0}, "mean_difference": -0.0167, "mean_absolute_difference_as_percent_of_the_mean_size": 6.0, "mean_absolute_difference_in_changes_between_members_as_percent_of_their_mean_size": 6.7}, "CCSD(T) against ωB97M-V": {"on_each_member's_sign": {"agree": 2, "disagree": 0, "too_close_to_tell": 1}, "on_each_pair's_order": {"agree": 3, "disagree": 0}, "mean_difference": 0.113, "mean_absolute_difference_as_percent_of_the_mean_size": 10.0, "mean_absolute_difference_in_changes_between_members_as_percent_of_their_mean_size": 11.1}}}]}